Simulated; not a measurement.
{"formula": "Zr4InSnN2", "space_group": "P-6m2", "property": "orbital make-up of the electronic states", "method": {"name": "r²SCAN, with Löwdin's projections of the states", "program": "our DFT code", "known_error": "In our tests on 61 crystals, our DFT code and VASP agreed within 0.05 eV on a centre and 1 point on a share nine times in ten, but another choice of orbitals often changes a share by 10 to 60% of itself, and typically moves a centre by 0.1 eV, or by 0.3 for an early metal's d and 0.7 for a metal's p."}, "notes": ["Our DFT code projects the states on free atoms' orbitals, made orthogonal by Löwdin's method, and our own script averages over energy, so counts and shares are approximate.", "A shell's centre is the mean energy of the middle 80% of its filled states, over all its element's atoms, and its marks are the means around their 10% and 90% points. Its count includes its share of the bonds, so a formally empty shell has one too.", "What a shell has below the lowest energy that is counted, as in the 2s bands of N, O and F, is left out, so its count can be short.", "Energies are from the Fermi level, and states are counted down to −12 eV, or −17 for In 5s and Sn 5s. A shell may have gaps between its marks, so its centre is a mean and needn't be a level. Weight in a distant band can pull a mark far out, and the centre too.", "Densities of states are of both spins, and are converged to about 5%, except beside narrow peaks and in dips. Those at the Fermi level are averaged over about 0.1 eV, so beside a steep edge they take in its tail.", "The rest of the states lies in shells that aren't named, such as most elements' outer s, or in no orbital, as between the atoms. Most metals' empty p shells aren't projected on, so their neighbours' counts and shares take in part of that weight.", "These states are calculated without spin–orbit coupling, which would split In 5p and Sn 5p."], "structure": {"cell": {"a": 3.297, "c": 14.766}, "sites": [["Zr", "2g", 0, 0, 0.3379], ["Zr", "2h", "1/3", "2/3", 0.1679], ["In", "1a", 0, 0, 0], ["Sn", "1d", "1/3", "2/3", 0.5], ["N", "2i", "2/3", "1/3", 0.2508]], "relaxed_in": "r²SCAN", "starting_structure": "a calculated one from the Open Quantum Materials Database"}, "values": {"filled_shells": {"Zr 4d": {"electrons_per_atom": 2.8, "centre_eV": -2.9, "lower_mark_eV": -6.1, "upper_mark_eV": -0.5}, "In 5s": {"electrons_per_atom": 1.1, "centre_eV": -5.69, "lower_mark_eV": -8.3, "upper_mark_eV": -2.7}, "In 5p": {"electrons_per_atom": 2.2, "centre_eV": -2.74, "lower_mark_eV": -6.7, "upper_mark_eV": -1.1}, "Sn 5s": {"electrons_per_atom": 1.4, "centre_eV": -7.98, "lower_mark_eV": -10.4, "upper_mark_eV": -4.1}, "Sn 5p": {"electrons_per_atom": 2.8, "centre_eV": -3.46, "lower_mark_eV": -7.5, "upper_mark_eV": -1.4}, "N 2p": {"electrons_per_atom": 4.0, "centre_eV": -5.47, "lower_mark_eV": -6.3, "upper_mark_eV": -4.5}}, "states_at_the_fermi_level_per_eV_per_atom": 0.43, "mean_states_per_eV_per_atom_in_ranges_from_the_fermi_level": {"−1.5 to 0 eV": 0.37, "−0.3 to 0 eV": 0.4, "0 to 0.3 eV": 0.43, "0 to 1.5 eV": 0.55}, "shares_at_the_fermi_level_percent": {"Zr 4d": 78, "Sn 5p": 6, "In 5p": 6, "N 2p": 4, "Sn 5s": 1, "In 5s": 1, "the rest": 4}, "states_at_the_fermi_level_per_eV_per_atom_of_its_element": {"Zr 4d": 0.67, "In 5s": 0.021, "In 5p": 0.2, "Sn 5s": 0.028, "Sn 5p": 0.2, "N 2p": 0.074}}, "ground_state": {"method": "r²SCAN", "program": "our DFT code", "energy_above_hull_meV_per_atom": 43, "magnetic_order": "none"}, "notes_on_the_results": {"notes": ["Within 1.5 eV of the Fermi level the density of states, per eV and atom and averaged over about 0.1 eV, is highest (0.85) at +1.45 eV. Within 1.5 eV of the Fermi level it is lowest (0.25) at −1.00 eV."]}, "run_times": {"this_property": ["Our DFT code, r²SCAN single point with density of states (8 atoms, 432 k-points, 2,645-point k-mesh for the density of states): 66 s on 4 vCPUs (AMD EPYC)."]}}